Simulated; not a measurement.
{"material": "amorphous Ge₅₀Si₁₄Se₃₆", "nominal_atomic_percent": {"Ge": 50.0, "Se": 36.0, "Si": 14.0}, "how_its_cells_were_made": "A learned potential (a NEP) cooled 6 melts of about 100 atoms (starting temperature 1200 K) at 0.7 K/ps, under 0.3 GPa, and another, PET-MAD, annealed them. VASP, in r²SCAN+rVV10 without spin, then relaxed each glass's atoms and volume at 0 K. The melts were cooled under a load, which was chosen to bring six trial glasses near their measured densities. So fast a quench leaves more disorder than a real glass has, and the composition may really crystallise or unmix.", "cell": "Number 4 of 6. One cell's values scatter about the glass's.", "atoms_in_the_cell": {"Ge": 50, "Se": 36, "Si": 14}, "structure": {"method": "A learned potential's quench, last relaxed in r²SCAN+rVV10 by our DFT code.", "cubic_cell_side_angstrom": 13.717, "positions_angstrom": {"Ge": [[12.42, 1.52, 11.88], [6.59, 4.14, 6.17], [6.38, 9.4, 7.8], [12.1, 6.07, 8.02], [6.33, 2.16, 4.76], [12.96, 11.77, 3.53], [11.88, 0.85, 6.15], [9.97, 1.86, 11.64], [5.4, 7.88, 5.95], [2.17, 7.89, 12.51], [1.61, 3.79, 9.18], [3.09, 5.31, 10.45], [11.56, 5.44, 2.03], [1.79, 7.14, 7.44], [12.72, 6.3, 0.04], [4.73, 10.32, 11.22], [0.46, 5.07, 7.44], [10.74, 12.07, 10.85], [13.69, 1.76, 4.77], [13.38, 0.38, 2.7], [9.76, 11.1, 6.56], [11.06, 3.08, 1.72], [11.59, 4.77, 10.08], [9.28, 6.37, 1.67], [7.72, 0.33, 5.95], [0.79, 4.74, 12.93], [6.95, 10.41, 3.8], [9.73, 2.06, 5.88], [4.02, 2.6, 4.07], [11.02, 12.63, 4.86], [12.06, 0.73, 8.62], [10.16, 2.86, 9.38], [9.42, 3.1, 13.63], [2.29, 0.83, 4.48], [10.61, 13.46, 0.87], [3.11, 5.6, 12.91], [2.85, 4.76, 4.65], [3.78, 6.13, 6.54], [9.61, 8.79, 1.52], [0.53, 4.14, 5.15], [2.45, 7.63, 9.89], [6.34, 8.02, 13.66], [13.58, 3.52, 10.99], [12.52, 1.43, 0.69], [7.11, 6.31, 5.06], [9.29, 7.36, 5.69], [10.93, 6.31, 12.0], [7.5, 3.14, 2.86], [12.79, 5.86, 4.13], [9.31, 13.32, 12.44]], "Se": [[11.43, 11.23, 1.52], [5.55, 12.52, 3.48], [0.33, 13.0, 9.11], [2.39, 12.46, 5.61], [9.31, 8.12, 8.07], [12.75, 8.8, 10.12], [10.96, 5.52, 5.83], [3.97, 9.42, 13.35], [8.87, 5.42, 13.12], [0.47, 11.87, 12.72], [6.01, 0.97, 11.06], [12.07, 10.15, 6.74], [0.8, 3.37, 1.27], [10.17, 8.83, 4.01], [3.23, 2.54, 7.78], [5.33, 12.71, 0.12], [7.23, 1.35, 8.14], [2.48, 6.33, 2.85], [0.7, 9.22, 2.29], [4.37, 2.78, 1.68], [2.5, 1.42, 12.38], [10.05, 12.82, 8.67], [7.35, 9.9, 1.33], [7.04, 10.86, 11.13], [7.34, 2.29, 0.61], [4.59, 9.33, 4.15], [4.75, 8.47, 9.73], [1.28, 8.78, 5.71], [5.35, 4.81, 9.85], [2.07, 13.67, 2.1], [9.55, 8.34, 11.85], [8.5, 4.74, 9.18], [5.58, 6.28, 1.55], [5.42, 11.52, 7.18], [3.32, 12.11, 10.61], [9.35, 13.7, 3.05]], "Si": [[0.83, 7.54, 3.87], [9.66, 2.33, 3.49], [4.43, 11.5, 5.13], [6.95, 12.91, 12.18], [12.98, 13.03, 11.09], [4.76, 4.31, 7.72], [11.58, 8.45, 8.13], [8.31, 3.26, 7.49], [2.49, 1.9, 0.91], [11.22, 9.84, 11.48], [0.15, 8.42, 0.19], [12.61, 10.34, 13.34], [7.35, 5.55, 2.78], [4.24, 13.66, 12.06]]}}, "density": {"method": "The volume that VASP's r²SCAN+rVV10 gave after the learned potential's quench.", "known_error": "It was about 4% under the measured density in 32 chalcogenide glasses and films.", "g_per_cm3": 4.42}, "thermal_conductivity": {"method": "Calculated by the harmonic theory of Allen and Feldman, in r²SCAN+rVV10 without spin, by our plane-wave PAW DFT code. That relaxed the cell's atoms again at its volume, to 0.003 eV/Å, and found its force constants by perturbation theory, at 300 eV and Γ. They were interpolated to 4×4×4 wavevectors. The long-ranged forces of the Born charges are left out in this cell, and the levels there are smeared by 0.05 eV. A mode's diffusivity sums its couplings to the others by the heat flux, and we gave that sum's delta function a Gaussian's standard deviation of 0.53 meV, which is four spacings of the lower half of the modes. The modes have Bose–Einstein statistics, and the structure is frozen at every temperature. Anharmonicity, the long free paths of sound waves, any electrons' heat and a film's interfaces are left out.", "known_error": "It usually reads low, and it failed its check on changes. For about 35 chalcogenide glasses and films at room temperature, it gave a median of about 0.75 of the measured value, and 0.6 to 1.15 for eight in ten. Most bulk selenides read about 0.7, as did Ge₂Sb₂Te₅, the best-measured film, while one laboratory's films and two Te-rich glasses mostly read high. It followed the changes among bulk Ge–Ga–Se glasses, but among like tellurides it did worse than assuming none. Other temperatures are unchecked, and many such glasses soften or crystallise below 600 K.", "at_300_k_w_per_m_k": 0.218, "along_x_y_and_z_at_300_k_w_per_m_k": [0.208, 0.209, 0.236], "by_temperature_w_per_m_k": {"100 K": 0.187, "150 K": 0.204, "200 K": 0.212, "250 K": 0.215, "300 K": 0.218, "400 K": 0.22, "500 K": 0.221, "600 K": 0.221}, "notes_on_the_results": {"cautions": ["Its response to a field was very uneven, or off by over 10% by the program's estimate, so it was run again without the field."]}}, "run_times": ["r²SCAN+rVV10 relaxation, perturbation theory with a field and Allen–Feldman sums in our DFT code (100 atoms): 888 s on 16 vCPUs (AMD EPYC).", "r²SCAN+rVV10 relaxation, perturbation theory and Allen–Feldman sums in our DFT code (100 atoms): 714 s on 16 vCPUs (AMD EPYC)."]}